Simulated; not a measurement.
{"formula": "LiBa2ReN4", "space_group": "P2_1/m", "property": "point defect", "of": {"defect": "Re vacancy"}, "method": {"name": "HSE06 supercell at one k-point, with the atoms held where r²SCAN left them after a search in PBEsol, and corrected for its size", "program": "VASP 6.6.1, with our DFT code for the band gap and the permittivities, and pydefect 0.10.1 for the correction"}, "notes": ["Charges from +3 to −7 were calculated, in a supercell of 64 atoms whose images lie 10.1 Å apart. There, at one mean-value k-point, away from Γ, VASP relaxed 66 defect structures with PBEsol, and then, with r²SCAN, the best at each charge that the defect held. A relaxation stops, often at its first step in the second functional, once it is predicted to gain under 4 meV more in the first or 8 meV in the second, and that gain is counted. One that runs out of steps may have up to 50 meV left. The size correction (after Kumagai and Oba) uses a static permittivity of 12.5 to 14.1 by axis.", "At a charge of −5 or above, the vacancy's holes can bond the anions around it in many ways. So further starting structures brought those anions together, or moved one towards the empty site. The most promising new structures, if any, were also relaxed in r²SCAN, and count where it finds them clearly lower. A still lower one isn't ruled out.", "Each charge's spin was chosen at a k-point that splits degenerate levels, and in PBEsol unless another came close there, so a higher one may be the true one. Only the nearest neighbours are listed, so longer bonds may be left out.", "The remaining notes are on the crystal's structure and ground state.", "The gap in r²SCAN is typically 20 to 30% too narrow, by our tests."], "caution": "Some of these results are doubtful; see the notes after them.", "structure": {"cell": {"a": 6.54, "b": 6.002, "c": 7.485, "beta": 109.71}, "sites": [["Li", "2e", 0.15, 0.25, 0.3644], ["Ba", "2e", 0.6912, 0.25, 0.4217], ["Ba", "2e", 0.7647, 0.25, 0.946], ["Re", "2e", 0.2073, 0.25, 0.7861], ["N", "2e", 0.3727, 0.25, 0.0337], ["N", "2e", 0.3793, 0.25, 0.6343], ["N", "4f", 0.032, 0.0077, 0.7347]], "relaxed_in": "r²SCAN", "starting_structure": "a calculated one from the Materials Project"}, "values": {"host_band_gap_eV": 2.82, "stable_charges": [3, 2, 1, 0], "transition_levels": [{"charges": "+3/+2", "above_valence_band_eV": 1.06, "below_conduction_band_eV": 1.76}, {"charges": "+2/+1", "above_valence_band_eV": 1.39, "below_conduction_band_eV": 1.43}, {"charges": "+1/0", "above_valence_band_eV": null, "below_conduction_band_eV": null}]}, "ground_state": {"method": "r²SCAN", "program": "our DFT code", "energy_above_hull_meV_per_atom": 0, "magnetic_order": "none"}, "notes_on_the_results": {"notes": ["VASP then ran HSE06 on five of the defect's structures and on the perfect cell, with the atoms held. Those are the states that were stable in r²SCAN or might become so, and the hybrid hasn't tested any other charge. The valence-band top is the perfect cell's highest level, moved by r²SCAN's step from its k-point to the true top, and the gap of 2.8 eV is HSE06's by our DFT code. These values leave out spin–orbit coupling, which hardly changes the ground state's gap.", "A carrier is widely spread in the hybrid. In so small a cell its exchange with itself and the size correction then make its level too deep, so that isn't settled.", "As the Fermi level rises through the gap, the defect's charge goes from +3 to +2, then +1, then 0. (+3/+2) lies 1.06 eV above the valence-band top and 1.76 eV below the conduction-band bottom. (+2/+1) lies 1.39 eV above the valence-band top and 1.43 eV below the conduction-band bottom. (+1/0) isn't settled, and came out 2.73 eV above the valence-band top and 0.09 eV below the conduction-band bottom. No negative state was found to be stable in the gap (though the crossing (0/−2) lies only 0.38 eV inside the conduction band).", "Counting from the valence-band top, the study from r²SCAN's energies, in the same gap, has (+3/+2) at 1.21 eV; (+2/+1) at 1.34 eV; (+1/0) shallow, about 0.052 eV from the conduction-band bottom by a hydrogen-like model.", "At a charge of 0, with one unpaired electron and 65% of the atoms' spin on one Li, three Ba, two Re and one N, one N atom nearby moves 2.3 Å, into the empty site, and then has 2 N at 1.33 to 1.38 Å, while one other N atom moves 2.1 Å, and 4 atoms have between them formed 3 N–N bonds of 1.33 to 1.38 Å. At a charge of +1, one N atom nearby moves 2.8 Å, into the empty site, and then has 1 N at 1.38 Å, while one other N atom moves 1.7 Å towards the site, and 4 atoms have between them formed 3 N–N bonds of 1.37 Å. At a charge of +2, with one unpaired electron and 76% of the atoms' spin on two N, one N atom nearby moves 2.3 Å, into the empty site, and then has 2 N at 1.29 to 1.44 Å, while one other N atom moves 1.6 Å towards the site, and 4 atoms have between them formed 3 N–N bonds of 1.28 to 1.44 Å. At a charge of +3, with two unpaired electrons and 87% of the atoms' spin on four N, one N atom nearby moves 2.5 Å, into the empty site, and then has 1 N at 1.18 Å, while one other N atom moves 1.9 Å, and 4 atoms have between them formed 2 N–N bonds of 1.19 Å.", "At a charge of +1, HSE06 leaves a force of 1.4 eV/Å, net of any in the perfect cell, on an atom, so that state might gain up to some tenths of an eV by relaxing. At a charge of 0 a carrier has a wide orbital, which in so small a cell gains up to 0.12 eV too much by exchange with itself, so it may be bound that much less.", "HSE06 often makes so wide a gap too narrow, by a few tenths of an eV or, in the widest, by over 2 eV, so levels may lie further from one edge or both than is given, and one just inside the true gap may be missed."], "on_the_method": {"known_error": "This sort of defect wasn't checked systematically, but donors' levels deeper than 0.1 eV were 0.3 eV from measured ones on average, and anion vacancies' 0.5 eV."}}, "run_times": {"this_property": ["Our DFT code, r²SCAN single point (16 atoms, 36 k-points): 10 s on 4 vCPUs (AMD EPYC).", "Our DFT code, HSE06 single point with band energies (16 atoms, 36 k-points, bands at 2 k-points): 1.7 min on 16 vCPUs (AMD EPYC).", "Our DFT code, r²SCAN single point with band energies (16 atoms, 80 k-points, bands at 4 k-points): 13 s on 4 vCPUs (AMD EPYC).", "Our DFT code, r²SCAN DFPT Γ-point phonons, permittivity and Born charges with their ground state (16 atoms, 60 k-points, further k-points of its own for the field's response): 42 s on 16 vCPUs (AMD EPYC).", "pydefect, finite-size charge corrections, 80 runs: 2 to 4 s each on 4 vCPUs (Intel Xeon), summing to 3.0 min.", "Its runs, timed or not, include those on the perfect crystal, and the semilocal search for the defect's structures."]}}